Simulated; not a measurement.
{"formula": "Cd12Ge17B8O58", "space_group": "P-4", "property": "relaxed structure and ground state", "method": {"name": "r²SCAN", "program": "VASP 6.6.1", "in_general": "The crystal is relaxed with density functional theory in VASP, a plane-wave PAW code, using r²SCAN, a meta-GGA functional, with spin. DFT starts from a learned potential's guess (PET-MAD or PET-OMat) where that lies near the starting structure, and from the starting structure too where the guess goes far. A few collinear magnetic orders are tried wherever a moment survives, and the relaxation keeps the starting symmetry unless such an order lowers it. All this is at 0 K, for perfectly ordered crystals, without zero-point energy, spin–orbit coupling, a Hubbard U or long-range dispersion forces. VASP gives the energies, forces and stresses, and our own optimiser moves the atoms and the cell, with the stress corrected for the finite cutoff."}, "values": {"volume_Å3_per_atom": 11.14, "density_g_per_cm3": 5.65, "formation_energy_eV_per_atom": -1.872, "cohesive_energy_eV_per_atom": 4.93, "band_gap_eV": 2.62, "least_direct_gap_eV": 2.81, "magnetic_order": "none"}, "structure": {"cell": {"a": 14.982, "c": 4.715}, "sites": [["Cd", "4h", 0.0106, 0.3242, 0.4868], ["Cd", "4h", 0.1068, 0.8537, 0.4891], ["Cd", "4h", 0.2461, 0.6391, 0.4981], ["Ge", "1a", 0, 0, 0], ["Ge", "4h", 0.1041, 0.5143, 1.0006], ["Ge", "4h", 0.1915, 0.2837, 0.0005], ["Ge", "4h", 0.2162, 0.4232, 0.4984], ["Ge", "4h", 0.3552, 0.4628, 0.9924], ["B", "4h", 0.0272, 0.185, 0.9611], ["B", "4h", 0.1186, 0.7084, 0.9742], ["O", "2g", 0, 0.5, 0.1792], ["O", "4h", 0.0223, 0.0952, 0.7979], ["O", "4h", 0.0343, 0.1785, 0.2557], ["O", "4h", 0.0509, 0.7672, 0.8483], ["O", "4h", 0.1015, 0.6187, 0.8304], ["O", "4h", 0.1063, 0.2283, 0.8141], ["O", "4h", 0.1125, 0.4331, 0.7314], ["O", "4h", 0.1217, 0.7071, 0.2728], ["O", "4h", 0.1423, 0.3498, 0.2672], ["O", "4h", 0.186, 0.5206, 0.2687], ["O", "4h", 0.2054, 0.7382, 0.835], ["O", "4h", 0.2569, 0.3294, 0.727], ["O", "4h", 0.2811, 0.5037, 0.7277], ["O", "4h", 0.3123, 0.394, 0.2621], ["O", "4h", 0.3991, 0.5584, 0.1648]], "relaxed_in": "r²SCAN", "starting_structure": "a measured one from the Crystallography Open Database", "before_relaxation": {"space_group": "P-4", "cell": {"a": 14.928, "c": 4.697}, "sites": [["Cd", "4h", 0.0108, 0.3253, 0.4838], ["Cd", "4h", 0.1064, 0.8537, 0.4898], ["Cd", "4h", 0.2461, 0.6383, 0.4972], ["Ge", "1a", 0, 0, 0], ["Ge", "4h", 0.1045, 0.5136, 0.9999], ["Ge", "4h", 0.192, 0.2827, 0.0009], ["Ge", "4h", 0.2168, 0.4223, 0.4981], ["Ge", "4h", 0.3553, 0.4624, 0.9927], ["B", "4h", 0.0276, 0.1849, 0.9626], ["B", "4h", 0.118, 0.7074, 0.9736], ["O", "2g", 0, 0.5, 0.1767], ["O", "4h", 0.0213, 0.0948, 0.7983], ["O", "4h", 0.0342, 0.1784, 0.2575], ["O", "4h", 0.0495, 0.7655, 0.8474], ["O", "4h", 0.1024, 0.6172, 0.8295], ["O", "4h", 0.1074, 0.2267, 0.8151], ["O", "4h", 0.1132, 0.4326, 0.7297], ["O", "4h", 0.1213, 0.706, 0.2741], ["O", "4h", 0.1432, 0.3491, 0.2665], ["O", "4h", 0.1862, 0.5193, 0.2697], ["O", "4h", 0.2052, 0.7373, 0.8346], ["O", "4h", 0.257, 0.3288, 0.7271], ["O", "4h", 0.2814, 0.5031, 0.7265], ["O", "4h", 0.3128, 0.394, 0.2634], ["O", "4h", 0.3988, 0.5584, 0.1622]]}}, "measured": ["The calculation began from the structure of COD 4326212 (Xu et al., Inorganic Chemistry, 2011, doi:10.1021/ic2008254)."], "notes_on_the_results": {"notes": ["Relaxed Cd₁₂Ge₁₇B₈O₅₈: space group P-4, 95 atoms in the primitive cell, 11.14 Å³ per atom, 5.65 g/cm³", "Neighbours: Cd1 and Cd3 have 7 O at 2.26 to 2.69 Å [1 more O at 3.01 to 3.03 Å]. Cd2 has 8 O at 2.29 to 2.80 Å. Ge1, Ge2, Ge3 and Ge5 have 4 O at 1.75 to 1.79 Å [GeO₄ tetrahedron, angles 103 to 123°]. Ge4 has 6 O at 1.87 to 1.91 Å [GeO₆ octahedron, angles 84 to 95°]. B1 and B2 have 4 O at 1.40 to 1.55 Å. O1 and O15 have 2 Ge at 1.77 to 1.79 Å (124 to 127° apart). O2, O5 and O6 have 1 B at 1.52 to 1.55 Å, 1 Ge at 1.75 to 1.76 Å (B–O–Ge 117 to 125°) and 2 Cd at 2.31 to 2.69 Å. O3 and O8 have 1 B at 1.40 to 1.41 Å and 3 Cd at 2.27 to 2.46 Å. O4 has 2 B at 1.47 Å (134° apart) and 2 Cd at 2.29 and 2.37 Å. O7, O9, O10, O12 and O13 have 2 Ge at 1.76 to 1.91 Å (119 to 123° apart) and 1 Cd at 2.26 to 2.52 Å. O11 has 1 B at 1.52 Å, 1 Ge at 1.76 Å (B–O–Ge 124°) and 2 Cd at 2.26 and 2.80 Å. O14 has 2 Ge at 1.76 and 1.87 Å (125° apart) and 1 Cd at 2.59 Å. The shortest Cd–B distance is 3.01 Å, Ge–Ge 3.15 Å, Cd–Cd 3.19 Å and Cd–Ge 3.26 Å.", "Formation energy: −1.872 eV per atom, from hcp Cd (space group P6_3/mmc), Ge (space group Fd-3m), α-rhombohedral B (space group R-3m) and O₂ molecules.", "Magnetism: no moments survive from a start with parallel spins.", "Band gap (r²SCAN): 2.62 eV, indirect, from Z to Γ. The least direct gap is 2.81 eV, at Γ."]}, "run_times": {"this_calculation": ["The learned potential PET-MAD, first guess at the structure, which DFT may not use (95 atoms): 30 s on 4 vCPUs (Intel Xeon).", "VASP, r²SCAN single point, 2 runs (95 atoms): 51 min (4 k-points, spin-polarised, light settings) and 59 min (20 k-points) on 16 vCPUs (AMD EPYC).", "The learned potential PET-OMat, finite-difference Hessian to precondition DFT's relaxation (95 atoms): 33 s on 4 vCPUs (Intel Xeon).", "VASP, r²SCAN relaxation (95 atoms, 4 k-points, 4 steps): 87 min on 16 vCPUs (AMD EPYC).", "VASP, r²SCAN single point with band energies (95 atoms, 12 k-points, bands at 81 k-points): 5.9 h on 16 vCPUs (AMD EPYC).", "Together these used 147 vCPU-hours."]}}